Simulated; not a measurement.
{"formula": "CoInTiSe3", "space_group": "P2_1/m", "property": "a calculation that gave no result", "of": {"calculation": "the electrons' response", "settings": {"functional": "hse06"}}, "method": {"name": "the electrons' response in HSE06, for the crystal as relaxed in r²SCAN", "program": "dft"}, "notes": ["The remaining notes are on the crystal's structure and ground state.", "r²SCAN's large moments can open a gap in a chalcogenide or pnictide of Fe, Co or Ni that is really a metal, as FeSe is, though a real gap may also be over twice as wide.", "r²SCAN can choose the wrong magnetic order, or give one to a crystal that really has none.", "r²SCAN puts the magnetic metals Cr, Fe and Co too low in energy beside many of their compounds, so this crystal's energy above the hull may be too high."], "caution": "The crystal's structure or ground state is in some doubt; see the notes after the results.", "structure": {"cell": {"a": 8.053, "b": 3.647, "c": 10.291, "beta": 114.52}, "sites": [["Co", "2e", 0.0723, 0.25, 0.112], ["In", "2e", 0.3124, 0.25, 0.7784], ["Ti", "2e", 0.7116, 0.25, 0.6719], ["Se", "2e", 0.0756, 0.25, 0.3424], ["Se", "2e", 0.5496, 0.25, 0.3849], ["Se", "2e", 0.7579, 0.25, 0.9284]], "relaxed_in": "r²SCAN", "starting_structure": "a calculated one from the Alexandria database"}, "ground_state": {"method": "r²SCAN", "program": "dft", "energy_above_hull_meV_per_atom": 94, "magnetic_order": "antiferromagnetic"}, "notes_on_the_results": {"notes": ["This cell's response would need more memory than we allow.", "The remaining notes are on the crystal's structure and ground state.", "The crystal's relaxation moved far from the starting structure.", "In its magnetic order, a distortion shifts atoms by up to 0.02 Å, which is averaged out in the structure that is given."]}, "run_times": {"this_calculation": ["HSE06 single point (48 atoms, 12 k-points, spin-polarised): 7.6 min on 16 vCPUs (Intel Xeon).", "HSE06 DFPT permittivity and Born charges with their ground state, out of memory (48 atoms, 12 k-points, spin-polarised): 4.3 h on 32 vCPUs (Intel Xeon).", "Together these used 140 vCPU-hours."]}}